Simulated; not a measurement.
{"formula": "C10H12F4I2N2O2", "space_group": "P2_1/c", "property": "electric field gradients and quadrupole couplings", "method": {"name": "r²SCAN+rVV10", "program": "dft", "known_error": "In our tests on 74 crystals, 83 quadrupole couplings of various elements lay typically 10% from the measured ones, and within 25% four times in five, though small ones can be far off."}, "notes": ["The gradients are for atoms at rest. Vzz is the tensor's principal value of largest size. A coupling is the size of eQVzz/h, for the isotope's tabulated quadrupole moment Q (Stone, IAEA, INDC(NDS)-0833, 2021). A site's number counts its element's sites in the structure's order.", "Spin–orbit coupling is left out, which can move the gradients at and beside I. In our tests it moved some heavy elements' by next to nothing, and Bi's in Bi₂Se₃ by over half.", "Our tests had no ²H, and no ¹⁴N in a molecule. Where water or a CH₃, NH₃ or NH₄ group turns, a measured coupling is an average, and can be far smaller.", "The remaining notes are on the crystal's structure and ground state.", "In a crystal of molecules, the gap in r²SCAN+rVV10 was typically 35 to 45% narrower than by G₀W₀ in our tests."], "caution": "Some of these results are doubtful; see the notes after them.", "values": {"sites": {"C1": {"Vzz_1e21_V_per_m2": 3.29, "asymmetry": 0.9}, "C2": {"Vzz_1e21_V_per_m2": 1.21, "asymmetry": 0.3}, "C3": {"Vzz_1e21_V_per_m2": 1.39, "asymmetry": 0.09}, "C4": {"Vzz_1e21_V_per_m2": -2.31, "asymmetry": 0.03}, "C5": {"Vzz_1e21_V_per_m2": -2.38, "asymmetry": 0.03}, "H1": {"Vzz_1e21_V_per_m2": 2.79, "asymmetry": 0.04, "isotope": "2H", "quadrupole_coupling_size_MHz": 0.193, "highest_NQR_line_MHz": 0.147}, "H2": {"Vzz_1e21_V_per_m2": 2.89, "asymmetry": 0.04, "isotope": "2H", "quadrupole_coupling_size_MHz": 0.2, "highest_NQR_line_MHz": 0.152}, "H3": {"Vzz_1e21_V_per_m2": 2.88, "asymmetry": 0.05, "isotope": "2H", "quadrupole_coupling_size_MHz": 0.199, "highest_NQR_line_MHz": 0.152}, "H4": {"Vzz_1e21_V_per_m2": 2.83, "asymmetry": 0.05, "isotope": "2H", "quadrupole_coupling_size_MHz": 0.196, "highest_NQR_line_MHz": 0.149}, "H5": {"Vzz_1e21_V_per_m2": 2.76, "asymmetry": 0.05, "isotope": "2H", "quadrupole_coupling_size_MHz": 0.191, "highest_NQR_line_MHz": 0.145}, "H6": {"Vzz_1e21_V_per_m2": 2.69, "asymmetry": 0.05, "isotope": "2H", "quadrupole_coupling_size_MHz": 0.186, "highest_NQR_line_MHz": 0.142}, "O": {"Vzz_1e21_V_per_m2": 25.0, "asymmetry": 0.67, "isotope": "17O", "quadrupole_coupling_size_MHz": 15.5, "highest_NQR_line_MHz": 4.32}, "N": {"Vzz_1e21_V_per_m2": 3.89, "asymmetry": 0.56, "isotope": "14N", "quadrupole_coupling_size_MHz": 1.92, "highest_NQR_line_MHz": 1.71}, "I": {"Vzz_1e21_V_per_m2": 125, "asymmetry": 0.02, "Vzz_axis": "towards a neighbouring C", "isotope": "127I", "quadrupole_coupling_size_MHz": 2086, "highest_NQR_line_MHz": 626}, "F1": {"Vzz_1e21_V_per_m2": 27.8, "asymmetry": 0.04}, "F2": {"Vzz_1e21_V_per_m2": 27.7, "asymmetry": 0.05}}}, "structure": {"cell": {"a": 8.549, "b": 11.794, "c": 8.153, "beta": 117.58}, "sites": [["C", "4e", 0.0651, 0.0096, 0.461], ["C", "4e", 0.2555, 0.5222, 0.6454], ["C", "4e", 0.3065, 0.7081, 0.405], ["C", "4e", 0.3786, 0.5158, 0.5644], ["C", "4e", 0.4019, 0.5987, 0.4581], ["H", "4e", 0.1706, 0.0526, 0.1059], ["H", "4e", 0.1749, 0.5982, 0.6032], ["H", "4e", 0.1929, 0.7088, 0.431], ["H", "4e", 0.2635, 0.7239, 0.2588], ["H", "4e", 0.3306, 0.5201, 0.7964], ["H", "4e", 0.3949, 0.7228, -0.0167], ["O", "4e", 0.454, 0.1583, 0.2049], ["N", "4e", 0.4762, 0.0816, 0.1042], ["I", "4e", 0.2184, 0.1661, 0.5598], ["F", "4e", 0.0252, 0.5109, 0.2255], ["F", "4e", 0.1785, 0.5784, 0.0104]], "relaxed_in": "r²SCAN+rVV10", "starting_structure": "a measured one from the Crystallography Open Database"}, "ground_state": {"method": "r²SCAN+rVV10", "program": "dft", "energy_above_hull_meV_per_atom": 398, "magnetic_order": "none"}, "notes_on_the_results": {"notes": ["Among the atoms of I, Vzz lies along 2 different directions.", "By Löwdin's projections, I's p orbital along the axis of Vzz holds 1.03 electrons, and the two across it 1.95 each on average. These counts move charge from anions to cations, so they compare only between sites with like neighbours, and to about 0.03 electron. In our tests such counts followed large changes of a gradient, but not always those of about 10%.", "Where the asymmetry is near 1, Vzz's sign and axis say little."]}, "run_times": {"this_property": ["r²SCAN+rVV10 single point with electric field gradients (64 atoms, 60 k-points): 25 s on 16 vCPUs (Intel Xeon).", "r²SCAN+rVV10 single point (64 atoms, 60 k-points): 74 s on 16 vCPUs (Intel Xeon).", "Together these used 26 vCPU-minutes."]}}